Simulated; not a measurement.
{"formula": "HfTeS4", "space_group": "C2/m", "property": "spin–orbit splittings at the band edges", "method": {"name": "r²SCAN with spin–orbit coupling", "program": "dft", "known_error": "In our tests on 11 semiconductors with no atom heavier than tellurium, r²SCAN's split-off energies were typically 5% under the measured ones (in Carrier and Wei, arXiv:cond-mat/0403409), while its gaps are usually too narrow, and its spin splittings have had only one test against measurement (Sakano et al., arXiv:1205.3005)."}, "notes": ["The bands, and so the gap, were made self-consistent with spin–orbit coupling, with no atom moved.", "The crystal has an inversion, which with time reversal keeps every level twofold, so no band's spins are split.", "Coordinates of k are in the reciprocal axes of the conventional cell.", "The remaining notes are on the crystal's structure and ground state.", "Without spin–orbit coupling, a narrow gap in r²SCAN+rVV10 of a compound of Sb, Te, Hg or Tl can be too wide as well as too narrow."], "values": {"r²SCAN_gap_without_the_coupling_eV": 1.14, "r²SCAN_gap_with_the_coupling_eV": 1.05, "valence_top_at": "zone-boundary point k = (0, 0, 0.5)", "conduction_bottom_at": "zone-boundary point k = (0, 0, 0.5)", "valence_spin_splitting_meV": 0, "valence_spin_splitting_coefficient_α_eV_Å": 0, "conduction_spin_splitting_meV": 0, "conduction_spin_splitting_coefficient_α_eV_Å": 0}, "structure": {"cell": {"a": 13.364, "b": 3.699, "c": 6.54, "beta": 118.66}, "sites": [["Hf", "2a", 0, 0, 0], ["Te", "2d", 0, 0.5, 0.5], ["S", "4i", 0.1262, 0, 0.8047], ["S", "4i", 0.3786, 0, 0.7204]], "relaxed_in": "r²SCAN+rVV10", "starting_structure": "a calculated one from the Alexandria database"}, "ground_state": {"method": "r²SCAN+rVV10", "program": "dft", "energy_above_hull_meV_per_atom": 72, "magnetic_order": "none"}, "notes_on_the_results": {"notes": ["Without the coupling, neither edge is a threefold level that lies clear of the other bands, so no split-off energy is given."]}, "run_times": {"this_property": ["r²SCAN single point, 2 runs (6 atoms): 7 s (72 k-points) and 11 s (288 k-points) on 4 vCPUs (AMD EPYC).", "r²SCAN single point with band energies, 2 runs (6 atoms, 72 k-points): 6 s (bands at 10 k-points) and 11 s (bands at 113 k-points) on 4 vCPUs (AMD EPYC).", "r²SCAN+SOC single point with band energies (6 atoms, 72 k-points, with a search for the band edges over many further k-points): 6 s on 16 vCPUs (AMD EPYC).", "Together these used 3.9 vCPU-minutes."]}}